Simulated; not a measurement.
{"formula": "PdAu2F8", "space_group": "P2_1/c", "property": "lattice thermal conductivity", "of": {"temperature_K": 300}, "method": {"name": "the phonons' Boltzmann equation with three-phonon, four-phonon and isotope scattering but none by spins, and wave-like tunnelling between branches, on forces from r²SCAN", "program": "The DFT code, phono3py 4.13 and FourPhonon 1.3, with our own scripts for the force constants", "known_error": "In our test of r²SCAN near 300 K on 44 crystals that are bonded in three dimensions, it lay typically 13% above single crystals' measured values and 50% above polycrystals', and one in ten was off by a factor of 2. None of those was a metal or a magnet, or held hydrogen."}, "notes": ["The conductivity is a mean over directions, for the perfect lattice as it is at 0 K, whether or not that survives to this temperature.", "The force constants were fitted to the forces in 70 randomly displaced supercells, with Born charges found by perturbation theory with PBEsol+U, on the crystal as relaxed in that, with a U of 3.5 eV on Pd.", "The forces are those of the antiferromagnetic state that was calculated, at 0 K. Heat that the spins carry is left out, and so is their scattering of phonons. That scattering would lower the lattice's part, above all where the spins are disordered. In our test at 300 K, MnF₂, MnO and MnTe, and NiO and Fe₂O₃ with a U, came out at 0.7 to 1.4 times their measured conductivities, but Cr₂O₃ at 3.4 times.", "The strongest bonds set the cubic forces' share, which says little of a loosely held atom.", "The carriers' medians are weighted by the heat that each mode carries, and that of the free path needn't be the product of the other two. These medians follow whichever modes still carry the heat, so more scattering can raise them.", "The carriers' speed along a direction is only its part that way, and the figures that name no direction are of the mean.", "Branches are counted from the lowest at each wavevector.", "The phonons' mesh has 315 wavevectors, and a listed mode's share of the heat is that of all its equivalent wavevectors together. The modes nearest Γ also stand for the longer waves that the mesh misses, so their shares, and those of the lowest frequencies, depend on the mesh.", "Tunnelling between branches is in the conductivity, and is left out of the shares of the heat and of the medians.", "The grains' walls are taken to scatter every phonon. The values by axis within one grain have the bulk crystal's tunnelling.", "An element's sites are numbered in the order in which the structure lists them.", "The heat capacity and the diffusivity too are the vibrations' alone.", "Wavevectors q are in the reciprocal axes of the conventional cell.", "The values leave out spin–orbit coupling.", "The remaining notes are on the crystal's structure and ground state.", "r²SCAN can choose the wrong magnetic order, or give one to a crystal that really has none."], "caution": "The crystal's structure or ground state is in some doubt; see the notes after the results.", "structure": {"cell": {"a": 5.193, "b": 10.935, "c": 7.656, "beta": 133.37}, "sites": [["Pd", "2a", 0, 0, 0], ["Au", "4e", 0.2522, 0.186, 0.5172], ["F", "4e", 0.0662, 0.6027, 0.2943], ["F", "4e", 0.0681, 0.1553, 0.857], ["F", "4e", 0.4424, 0.0284, 0.6785], ["F", "4e", 0.455, 0.7293, 0.182]], "relaxed_in": "r²SCAN", "starting_structure": "a measured one from the Crystallography Open Database"}, "values": {"conductivity_W_per_m_K": 2.0, "conductivity_by_axis_W_per_m_K": {"a": 1.0, "b": 2.3, "c": 2.0}, "principal_conductivities_W_per_m_K": [1.0, 2.3, 2.8], "isotopically_pure_conductivity_W_per_m_K": 2.0, "conductivity_in_100_nm_grains_W_per_m_K": 1.7, "conductivity_by_axis_within_one_100_nm_grain_W_per_m_K": {"a": 0.83, "b": 1.9, "c": 1.6}, "frequency_below_which_heat_is_carried_in_100_nm_grains_cm-1": {"50%": 41, "90%": 124}, "percent_of_heat_by_the_lowest_three_branches_in_100_nm_grains": 55, "lattice_thermal_diffusivity_mm2_per_s": 0.84, "isochoric_heat_capacity_MJ_per_m3_K": 2.43, "heat_carriers": {"median_free_path_nm": 16, "median_speed_km_per_s": 1.5, "median_lifetime_ps": 11, "percent_of_heat_capacity_that_carries_half_the_heat": 1.6}, "heat_carriers_along_the_best_direction": {"median_speed_km_per_s": 1.2, "median_lifetime_ps": 9.9, "percent_of_heat_capacity_that_carries_half_the_heat": 1.2}, "heat_carriers_along_the_worst_direction": {"median_speed_km_per_s": 0.81, "median_lifetime_ps": 11, "percent_of_heat_capacity_that_carries_half_the_heat": 0.83}, "frequency_below_which_heat_is_carried_cm-1": {"50%": 35, "90%": 107}, "percent_of_heat_by_frequency_cm-1": {"0 to 20": 22, "20 to 40": 35, "40 to 60": 23, "60 to 80": 6, "80 to 100": 3, "100 to 120": 3, "120 to 140": 1, "140 to 160": 2, "160 to 180": 2, "over 180": 4}, "percent_of_heat_by_branch": {"1": 25, "2": 21, "3": 17, "4": 8, "5": 7, "6": 3, "7 to 66": 19}, "modes_that_carry_the_most_heat": [{"branch": 3, "at": "q = (0, 1/5, 0)", "equivalent_wavevectors": 2, "frequency_cm-1": 21, "speed_km_per_s": 3.2, "lifetime_ps": 38, "percent_of_heat": 2.7}, {"branch": 3, "at": "q = (1/9, 1/5, −5/63)", "equivalent_wavevectors": 4, "frequency_cm-1": 26, "speed_km_per_s": 2.8, "lifetime_ps": 21, "percent_of_heat": 2.4}, {"branch": 2, "at": "q = (0, 0, 1/7)", "equivalent_wavevectors": 2, "frequency_cm-1": 15, "speed_km_per_s": 1.8, "lifetime_ps": 52, "percent_of_heat": 1.7}, {"branch": 1, "at": "q = (1/9, 0, −5/63)", "equivalent_wavevectors": 2, "frequency_cm-1": 8, "speed_km_per_s": 2.0, "lifetime_ps": 49, "percent_of_heat": 1.7}, {"branch": 1, "at": "q = (1/9, 1/5, −2/9)", "equivalent_wavevectors": 4, "frequency_cm-1": 16, "speed_km_per_s": 1.6, "lifetime_ps": 43, "percent_of_heat": 1.7}, {"branch": 2, "at": "q = (0, 1/5, 1/7)", "equivalent_wavevectors": 4, "frequency_cm-1": 18, "speed_km_per_s": 1.7, "lifetime_ps": 38, "percent_of_heat": 1.7}, {"branch": 2, "at": "q = (0, 1/5, 0)", "equivalent_wavevectors": 2, "frequency_cm-1": 11, "speed_km_per_s": 1.8, "lifetime_ps": 63, "percent_of_heat": 1.4}, {"branch": 1, "at": "q = (0, 1/5, 0)", "equivalent_wavevectors": 2, "frequency_cm-1": 9, "speed_km_per_s": 1.5, "lifetime_ps": 90, "percent_of_heat": 1.4}], "heat_capacity_weighted_anharmonic_linewidth_percent_of_frequency": 2.7, "cubic_forces_at_classical_thermal_displacements_percent_of_harmonic": 18, "four_phonon_percent_of_heat_carrying_phonons_scattering": 13, "tunnelling_percent_of_conductivity": 12}, "ground_state": {"method": "r²SCAN", "program": "dft", "energy_above_hull_meV_per_atom": 0, "magnetic_order": "antiferromagnetic"}, "notes_on_the_results": {"notes": ["The direction of the lowest principal value lies 2° from a.", "The conductivity would be 15% higher without four-phonon scattering, and 1% lower in the relaxation-time approximation.", "Our own correction for the longest sound waves, which phono3py's mesh samples poorly, gives 10% of the conductivity.", "Tunnelling isn't calculated again for the mean values without four-phonon scattering, with one isotope of each element and in grains, but is held at 0.25 W/(m K).", "By the fitted force constants, the lowest optical mode at Γ is 31 cm⁻¹, with 73% of its kinetic energy on Au and 27% on F (11% on F2); and the lowest mode of the waves that double the cell, at q = (0, 1/2, 0), is 22 cm⁻¹, moving the atoms mostly along a, with 61% of its kinetic energy on Au, 26% on F and 13% on Pd. Under 40 cm⁻¹ the fit can be off by tens of cm⁻¹, and can hide a weak instability.", "A separate calculation of its harmonic spectrum, by frozen waves, found no imaginary mode at its own wavevectors.", "The remaining notes are on the crystal's structure and ground state.", "Without a U, the gap in r²SCAN of a compound with moments on an open d shell can be several times too narrow."]}, "run_times": {"this_property": ["Drawing of randomly displaced supercells: 2 s on 4 vCPUs (Intel Xeon).", "r²SCAN single point, 74 runs (spin-polarised): from 27 s (66 atoms, 8 k-points) to 2.0 min (110 atoms, 2×2×2 k-mesh) on 16 vCPUs (AMD EPYC), summing to 85 min.", "PBEsol+U single point (22 atoms, 36 k-points, spin-polarised): 25 s on 4 vCPUs (AMD EPYC).", "PBEsol+U single point (22 atoms, 128 k-points, spin-polarised): 22 s on 16 vCPUs (AMD EPYC).", "PBEsol+U relaxation (22 atoms, 36 k-points, spin-polarised, 7 steps): 21 s on 16 vCPUs (AMD EPYC).", "PBEsol+U single point with band energies, 3 runs (22 atoms, 128 k-points, spin-polarised): from 28 s (bands at 15 k-points) to 49 s (bands at 139 k-points) on 16 vCPUs (AMD EPYC), summing to 1.9 min.", "PBEsol+U DFPT permittivity and Born charges with their ground state (22 atoms, 48 k-points, 192-point k-mesh for the field's response in a reduced basis, spin-polarised): 4.7 min on 32 vCPUs (AMD EPYC).", "phono3py and FourPhonon, phonon Boltzmann transport with three-phonon scattering and randomly sampled four-phonon processes, after a fit of force constants to given forces (22 atoms, 315 three-phonon q-points): 8.0 min on 16 vCPUs (AMD EPYC).", "Together these used 28 vCPU-hours."]}}